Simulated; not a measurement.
{"formula": "Fr2LiMnH6", "space_group": "P-3m1", "property": "refractive index and optical absorption", "method": {"name": "r²SCAN by independent particles, moved to HSE06's gap, without excitons, local fields, phonons or spin–orbit coupling", "program": "dft", "known_error": "We have no test on magnets, and in our tests on 54 other crystals with direct gaps over 1.2 eV, it missed the refractive index measured below the gap by 3% on average."}, "notes": ["The onsets share the error of HSE06's gap. In our tests on 44 magnetic insulators of 3d metals, HSE06 missed the measured gap, mostly an edge of absorption, by 0.7 eV on average, and was usually too wide.", "The remaining notes are on the crystal's structure and ground state.", "Nearly all the compounds of Fr from which the hull is built are copies of like elements' compounds, so a missing competing phase is likelier than usual.", "r²SCAN can choose the wrong magnetic order, or give one to a crystal that really has none."], "caution": "Some of these results are doubtful; see the notes after them.", "structure": {"cell": {"a": 6.339, "c": 4.928}, "sites": [["Fr", "2d", "1/3", "2/3", 0.2356], ["Li", "1a", 0, 0, 0], ["Mn", "1b", 0, 0, 0.5], ["H", "6i", 0.1223, 0.8777, 0.7019]], "relaxed_in": "r²SCAN", "starting_structure": "a guess, made by putting other elements into another crystal's structure, with its cell estimated from like compounds, by learned potentials and a fit to DFT's volumes"}, "values": {"refractive_index_at_long_wavelengths": 1.77, "electronic_permittivity": 3.13, "refractive_index_at_589_nm": 1.81, "refractive_index_at_589_nm_by_polarisation": {"across c": 1.81, "along c": 1.8}, "birefringence_at_long_wavelengths": 0.002, "birefringence_at_589_nm": 0.003, "abbe_number": 26, "onset_of_direct_absorption_at_1_per_μm_eV": 2.93, "onset_above_band_gap_eV": 0.17, "onset_of_direct_absorption_at_10_per_μm_eV": 5.58, "direct_absorption_at_589_nm_per_μm": 0, "efficiency_of_an_ideal_solar_cell_0.5_μm_thick_by_direct_absorption_percent": 3.1}, "ground_state": {"method": "r²SCAN", "program": "dft", "energy_above_hull_meV_per_atom": 0, "magnetic_order": "antiferromagnetic", "kind_of_order_is_decided_in_this_method": false}, "notes_on_the_results": {"notes": ["Every transition is moved up by 1.86 eV, which makes the least direct gap 2.77 eV, as in HSE06. That is also its band gap, to within 0.02 eV.", "The transition across r²SCAN's least direct gap is forbidden or nearly so: its Kane energy 2|p|²/m is under 0.01 eV. The first transition at that point whose mean Kane energy is 1 eV or more lies 2.68 eV higher.", "Some polarisation reaches 1 per μm at 2.90 eV, but from 3.08 to 3.39 eV none does, and only at 3.46 eV do they all. By axis, it is first reached at 2.91 eV across c and 3.40 eV along c. In between, the strongest absorption falls back to 0.49 per μm, at 3.24 eV.", "Up to 10 eV, the mean ε₂, smoothed by 0.1 eV, has peaks of 0.26 at 3.5 eV, 3.9 at 6.5 eV, 5.2 at 7.2 eV and 3.2 at 8.2 eV.", "Sunlight (AM1.5G) offers 3.4 mA/cm² above the band gap of 2.76 eV, of which a film 500 nm thick on a mirror, with no reflection at its front, absorbs 1.4. With only the radiative loss of a perfect absorber with that gap, a film's efficiency would be 3.1%. That is as uncertain as the absorption near the edge.", "The shift exceeds the gap that it corrects, so the strength of the absorption near the edge is uncertain. Where that absorption is strong, the index is uncertain too, even at long wavelengths. In a magnet one shift for all transitions is crude, and those within an ion's own shell, which colour many such crystals, are missing.", "The order of its spins splits polarisations that the given structure makes alike, so the spread of the onsets is unsure, and the birefringence may owe something to that order.", "A weaker band lies below the main absorption, and the onset at 1 per μm may be either's.", "The remaining notes are on the crystal's structure and ground state.", "The magnetic order is undecided, since the lowest states are too close to rank with confidence.", "The gap depends on the order: in r²SCAN and on the same k-points, another state, with a net moment of 2.0 μB per formula unit, has a gap that is 0.06 eV narrower.", "A non-collinear magnetic order, of which none was calculated, is likely to be lower.", "Without a U, the gap in r²SCAN of a compound with moments on an open d shell can be several times too narrow."]}, "run_times": {"this_property": ["HSE06 single point with band energies (20 atoms, 30 k-points, bands at 6 k-points, spin-polarised): 30 s on 32 vCPUs (Intel Xeon).", "r²SCAN single point with independent-particle optics, 2 runs (20 atoms, 126 k-points, spin-polarised): 24 s (1 k-point for the optics, 38 empty bands) and 14 min (79 empty bands, k·p interpolation between the k-points) on 16 vCPUs (Intel Xeon).", "Together these used 4.1 vCPU-hours."]}}